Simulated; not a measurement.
{"formula": "BiInSeS2", "space_group": "P2_1/m", "property": "band gap under pressure", "method": {"name": "r²SCAN+rVV10, from cells of slightly less and more volume with the shape and atoms relaxed, at 0 K", "program": "dft", "known_error": "In our tests of r²SCAN on nine mostly stiff crystals without moments, the gap's dE/d ln V was on average 1.0 eV from the measured one and its dE/dP 7 meV per GPa, though a soft crystal's error per GPa can be many times that."}, "notes": ["The slopes leave out spin–orbit coupling, which can change them.", "The remaining notes are on the crystal's structure and ground state.", "Without spin–orbit coupling, the gap in r²SCAN+rVV10 of a compound of Pb, Bi or Po can be far wider than the real one, as it is in PbTe and Bi₂Te₃.", "With spin–orbit coupling a gap in r²SCAN+rVV10 is usually too narrow, so it needn't be nearer the real one than the gap without."], "values": {"gap_slope_with_pressure_meV_per_GPa": -53.3, "gap_slope_with_log_volume_eV": 1.83, "least_direct_gap_slope_with_log_volume_eV": 2.25, "hydrostatic_bulk_modulus_GPa": 34.3}, "structure": {"cell": {"a": 6.609, "b": 3.978, "c": 9.954, "beta": 92.11}, "sites": [["Bi", "2e", 0.1137, 0.25, 0.3564], ["In", "2e", 0.7354, 0.25, 0.9876], ["Se", "2e", 0.0738, 0.25, 0.8434], ["S", "2e", 0.4312, 0.25, 0.145], ["S", "2e", 0.7561, 0.25, 0.4747]], "relaxed_in": "r²SCAN+rVV10", "starting_structure": "a calculated one, made by putting other elements into a structure from the Materials Project or the Crystallography Open Database and relaxing it with the learned potential PET-OMat"}, "ground_state": {"method": "r²SCAN+rVV10", "program": "dft", "energy_above_hull_meV_per_atom": 46, "band_gap_eV": 1.43, "band_gap_with_spin_orbit_eV": 1.06, "magnetic_order": "none"}, "notes_on_the_results": {"notes": ["With 2% less and more volume (steps of 0.02 in ln V), and the shape and atoms relaxed, the pressure changes by +0.74 and −0.64 GPa, which is a bulk modulus of 34.3 GPa. Each 1% of volume changes a by 0.43%, b by 0.19% and c by 0.37%, and the angles too.", "The r²SCAN+rVV10 gap changes by −39 meV when squeezed and by +34 meV when stretched, so dE/d ln V is 1.83 eV and dE/dP is −53.3 meV per GPa.", "The least direct gap changes by −50 meV when squeezed and by +40 meV when stretched, so its dE/d ln V is 2.25 eV and its dE/dP is −65.4 meV per GPa."]}, "run_times": {"this_property": ["r²SCAN+rVV10 relaxation in a fixed cell, 9 runs (10 atoms, 150 k-points): from 16 s (5 steps) to 25 s (7 steps) on 16 vCPUs (AMD EPYC), summing to 3.0 min.", "r²SCAN+rVV10 single point with band energies, 3 runs (10 atoms, 36 k-points, bands at 51 k-points): 6 to 7 s each on 16 vCPUs (AMD EPYC), summing to 19 s.", "Together these used 52 vCPU-minutes."]}}